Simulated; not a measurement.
{"formula": "HfNbGaC", "space_group": "P-3m1", "property": "electric field gradients and quadrupole couplings", "method": {"name": "r²SCAN", "program": "dft", "known_error": "In our tests on 74 crystals, 83 quadrupole couplings of various elements lay typically 10% from the measured ones, and within 25% four times in five, though small ones can be far off."}, "notes": ["The gradients are for atoms at rest. Vzz is the tensor's principal value of largest size. A coupling is the size of eQVzz/h, for the isotope's tabulated quadrupole moment Q (Stone, IAEA, INDC(NDS)-0833, 2021). A site's number counts its element's sites in the structure's order.", "Spin–orbit coupling is left out, which can move the gradients at and beside Hf. In our tests it moved some heavy elements' by next to nothing, and Bi's in Bi₂Se₃ by over half."], "caution": "Some of these results are doubtful; see the notes after them.", "structure": {"cell": {"a": 3.209, "c": 13.731}, "sites": [["Hf", "2d", "1/3", "2/3", 0.0924], ["Nb", "2d", "1/3", "2/3", 0.4136], ["Ga", "2d", "1/3", "2/3", 0.7442], ["C", "1a", 0, 0, 0], ["C", "1b", 0, 0, 0.5]], "relaxed_in": "r²SCAN", "starting_structure": "a calculated one, made by putting other elements into a structure from the Materials Project or the Crystallography Open Database and relaxing it with the learned potential PET-OMat"}, "values": {"sites": {"Hf": {"Vzz_1e21_V_per_m2": 10.7, "asymmetry": 0.0, "isotope": "177Hf", "quadrupole_coupling_size_MHz": 869, "highest_NQR_line_MHz": 186}, "Nb": {"Vzz_1e21_V_per_m2": 0.42, "asymmetry": 0.0, "isotope": "93Nb", "quadrupole_coupling_size_MHz": 3.23, "highest_NQR_line_MHz": 0.539}, "Ga": {"Vzz_1e21_V_per_m2": -15.2, "asymmetry": 0.0, "Vzz_axis": "along c", "isotope": "69Ga", "quadrupole_coupling_size_MHz": 63.0, "highest_NQR_line_MHz": 31.5}, "C1": {"Vzz_1e21_V_per_m2": 0.41, "asymmetry": 0.0}, "C2": {"Vzz_1e21_V_per_m2": 0.03}}}, "ground_state": {"method": "r²SCAN", "program": "dft", "energy_above_hull_meV_per_atom": 35, "magnetic_order": "none"}, "notes_on_the_results": {"notes": ["By Löwdin's projections, Ga's p orbital along the axis of Vzz holds 1.02 electrons, and the two across it 0.63 each on average. These counts move charge from anions to cations, so they compare only between sites with like neighbours, and to about 0.03 electron. In our tests such counts followed large changes of a gradient, but not always those of about 10%.", "At Hf, Nb, C1 and C2, a coarser mesh of k-points may change the gradient by up to a quarter, or by 0.04 × 10²¹ V/m² where it is small.", "At C2 the asymmetry comes out as 0.00. Only Vzz is given as a value, and it shows only that the gradient is near zero, since in a metal so small a one may be mostly the k-mesh's noise."]}, "run_times": {"this_property": ["r²SCAN single point with electric field gradients, 2 runs (8 atoms): 11 s (2,000 k-points) and 20 s (3,528 k-points) on 16 vCPUs (AMD EPYC).", "r²SCAN single point (8 atoms, 900 k-points): 27 s on 4 vCPUs (AMD EPYC).", "Together these used 10 vCPU-minutes."]}}